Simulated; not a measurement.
{"formula": "Pd2Al", "space_group": "Pnma", "property": "surface energy and work function", "of": {"face": "(0 0 1)", "termination": "Pd, with Al at 0.83 Å beneath it as cut"}, "method": {"name": "r²SCAN on a slab", "program": "dft", "known_error": "In our r²SCAN tests, work functions were 0.2 eV too low on average and up to 0.7 (37 faces of 16 crystals), and five elements' mean surface energies within 21% of measurement; compounds' are untested."}, "notes": ["The surface stress is rough: in our test on one face of a metal, it went from 0.8 to 1.9 N/m with the mesh and the thickness.", "The cut breaks 36.3 Pd–Pd (2.78 to 2.90 Å) and 27.2 Pd–Al (2.57 to 2.87 Å) bonds per nm², for the two new faces together.", "The slab is bare and stoichiometric. A learned potential (PET-OMat) chose its cut and starting positions, from which r²SCAN relaxed it. A reconstruction may have been missed, and no other thickness was tried."], "caution": "The crystal's structure or ground state is in some doubt; see the notes after the results.", "structure": {"cell": {"a": 5.422, "b": 4.067, "c": 7.801}, "sites": [["Pd", "4c", 0.0425, 0.25, 0.2114], ["Pd", "4c", 0.1647, 0.25, 0.5667], ["Al", "4c", 0.1949, 0.25, 0.895]], "relaxed_in": "r²SCAN", "starting_structure": "a calculated one from the Materials Project", "slab": {"atoms": 24, "thickness_A": 15.6, "surface_cell": {"a": 4.07, "b": 5.42, "gamma": 90.0}}}, "values": {"surface_energy_J_per_m2": 1.74, "work_function_eV": 4.55, "tensile_surface_stress_averaged_over_directions_N_per_m": 1.2, "outer_atoms_move_out_from_slab_middle_A": {"Pd": -0.15}}, "ground_state": {"method": "r²SCAN", "program": "dft", "energy_above_hull_meV_per_atom": 0, "magnetic_order": "none"}, "notes_on_the_results": {"notes": ["Another cut of this face gives 1.79 J/m².", "The remaining notes are on the crystal's structure and ground state.", "Learned potentials relaxed some other structures of this formula and put them higher, and DFT didn't calculate them, so one may still be lower."]}, "run_times": {"this_property": ["The learned potential PET-OMat, first guess at the structure, which DFT may not use (12 atoms): 14 s on 4 vCPUs (AMD EPYC).", "The learned potential PET-OMat, screening and relaxations of candidate slabs, 3 runs (at most 112 atoms): from 30 s (1 face) to 2.2 min (14 faces) on 16 vCPUs (AMD EPYC), summing to 3.6 min.", "r²SCAN relaxation in a fixed cell, 5 runs (cell with vacuum): from 34 s (24 atoms, 45 k-points, 4 steps) to 3.2 min (60 atoms, 20 k-points, 4 steps) on 16 vCPUs, summing to 6.7 min.", "r²SCAN single point, 8 runs: from 10 s (12 atoms, 1,260 k-points) to 85 s (60 atoms, 42 k-points, cell with vacuum) on 16 vCPUs, summing to 4.5 min.", "Together these used 4.0 vCPU-hours.", "These runs were for 5 cuts of its faces together."]}}